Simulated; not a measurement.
{"formula": "Zr2IrSi2", "space_group": "Immm", "property": "orbital make-up of the electronic states", "method": {"name": "r²SCAN, with Löwdin's projections of the states", "program": "our DFT code", "known_error": "In our tests on 61 crystals, our DFT code and VASP agreed within 0.05 eV on a centre and 1 point on a share nine times in ten, but another choice of orbitals often changes a share by 10 to 60% of itself, and typically moves a centre by 0.1 eV, or by 0.3 for an early metal's d and 0.7 for a metal's p."}, "notes": ["Our DFT code projects the states on free atoms' orbitals, made orthogonal by Löwdin's method, and our own script averages over energy, so counts and shares are approximate.", "A shell's centre is the mean energy of the middle 80% of its filled states, over all its element's atoms, and its marks are the means around their 10% and 90% points. Its count includes its share of the bonds, so a formally empty shell has one too.", "Energies are from the Fermi level, and states are counted down to −12 eV, or −17 for Zr 4d and Si 3p. A shell may have gaps between its marks, so its centre is a mean and needn't be a level. Weight in a distant band can pull a mark far out, and the centre too.", "Densities of states are of both spins, and are converged to about 5%, except beside narrow peaks and in dips. Those at the Fermi level are averaged over about 0.1 eV, so beside a steep edge they take in its tail.", "The rest of the states lies in shells that aren't named, such as most elements' outer s, or in no orbital, as between the atoms. Most metals' empty p shells aren't projected on, so their neighbours' counts and shares take in part of that weight.", "These states are calculated without spin–orbit coupling, which would split Ir 5d."], "values": {"filled_shells": {"Zr 4d": {"electrons_per_atom": 3.2, "centre_eV": -2.32, "lower_mark_eV": -6.4, "upper_mark_eV": -0.4}, "Ir 5d": {"electrons_per_atom": 8.0, "centre_eV": -3.63, "lower_mark_eV": -6.0, "upper_mark_eV": -1.4}, "Si 3p": {"electrons_per_atom": 2.9, "centre_eV": -4.02, "lower_mark_eV": -7.5, "upper_mark_eV": -1.4}}, "states_at_the_fermi_level_per_eV_per_atom": 0.54, "mean_states_per_eV_per_atom_in_ranges_from_the_fermi_level": {"−1.5 to 0 eV": 0.6, "−0.3 to 0 eV": 0.5, "0 to 0.3 eV": 0.51, "0 to 1.5 eV": 0.43}, "shares_at_the_fermi_level_percent": {"Zr 4d": 62, "Ir 5d": 22, "Si 3p": 8, "the rest": 7}, "states_at_the_fermi_level_per_eV_per_atom_of_its_element": {"Zr 4d": 0.84, "Ir 5d": 0.61, "Si 3p": 0.11}}, "structure": {"cell": {"a": 3.79, "b": 5.313, "c": 8.302}, "sites": [["Zr", "4i", 0, 0, 0.2932], ["Ir", "2b", 0, 0.5, 0.5], ["Si", "4g", 0, 0.2742, 0]], "relaxed_in": "r²SCAN", "starting_structure": "a calculated one from the Alexandria database"}, "ground_state": {"method": "r²SCAN", "program": "our DFT code", "energy_above_hull_meV_per_atom": 34, "magnetic_order": "none"}, "notes_on_the_results": {"notes": ["Within 1.5 eV of the Fermi level the density of states, per eV and atom and averaged over about 0.1 eV, is highest (0.76) at −1.30 eV. Within 1.5 eV of the Fermi level it is lowest (0.24) at +1.45 eV.", "The remaining notes are on the crystal's structure and ground state.", "Another structure of this formula, one from Alexandria in space group P4/mbm, lies 21 meV per atom below the crystal."]}, "run_times": {"this_property": ["Our DFT code, r²SCAN single point with density of states (5 atoms, 12×12×12 k-mesh, 21×21×21 k-mesh for the density of states): 15 s on 16 vCPUs (AMD EPYC)."]}}